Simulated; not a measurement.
{"formula": "Tl2InVCl6", "space_group": "P-1", "property": "altermagnetism and spin splitting", "method": {"name": "r²SCAN+U+rVV10 (U = 1 eV on V)", "program": "dft", "known_error": "Its classing of a given order agreed with a second analysis for all 137 antiferromagnets in our tests, so it is as sure as the calculated order and structure."}, "notes": ["These values belong to the calculated collinear order, which may well not be the real one, and another order would have others.", "The values leave out spin–orbit coupling.", "The remaining notes are on the crystal's structure and ground state.", "The crystal's structure is within 0.1 Å of space group R-3.", "In our tests on five chlorides and bromides, the gap in r²SCAN with a U was up to 1.5 eV too narrow.", "r²SCAN+U+rVV10 can choose the wrong magnetic order, or give one to a crystal that really has none.", "With a U, an order of the d orbitals can distort a crystal far more than it really does."], "structure": {"cell": {"a": 6.877, "b": 6.949, "c": 6.952, "alpha": 68.17, "beta": 68.23, "gamma": 68.52}, "sites": [["Tl", "2i", 0.2476, 0.2514, 0.2484], ["In", "1a", 0, 0, 0], ["V", "1h", 0.5, 0.5, 0.5], ["Cl", "2i", 0.1869, 0.6806, 0.3665], ["Cl", "2i", 0.3129, 0.6313, 0.8131], ["Cl", "2i", 0.3707, 0.1857, 0.6819]], "relaxed_in": "r²SCAN+U+rVV10 (U = 1 eV on V)", "starting_structure": "a calculated one from the Alexandria database"}, "values": {"is_altermagnet": false, "largest_spin_moment_within_a_sphere_μB": 1.76}, "ground_state": {"method": "r²SCAN+U+rVV10", "program": "dft", "energy_above_hull_meV_per_atom": 99, "magnetic_order": "antiferromagnetic"}, "notes_on_the_results": {"notes": ["In the calculated order, spins are parallel out to 6.88 Å, and opposed in half of the V–V pairs at 6.95 Å and in all at 7.76 Å. The real crystal's pattern can be another.", "It isn't an altermagnet, since a translation takes one spin's atoms to the other's, which makes the two spins' bands the same at every k-point. None of the orders that were searched is one.", "The remaining notes are on the crystal's structure and ground state.", "The crystal's relaxation began in space group R-3 with 10 atoms in the primitive cell, and didn't keep that symmetry."]}}